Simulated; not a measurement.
{"formula": "AgMgAlCl6", "space_group": "P-31c", "property": "Bader charges", "method": {"name": "r²SCAN, with Bader's analysis of the density", "program": "our DFT code", "known_error": "In our tests on over 100 crystals, our DFT code's and VASP's mean charges of an element differed by 0.01 e in the median, and by about 0.3 e at most, in perchlorates, where our DFT code's match a calculation with all the electrons."}, "notes": ["A Bader charge is not an oxidation state: in a salt it's usually smaller, and in an alloy it also counts how the atoms share the space.", "Our own script averages the atoms' charges, and gives any maximum of the density on a bond between two like atoms of a non-metal or metalloid to those atoms.", "The remaining notes are on the crystal's structure and ground state.", "r²SCAN puts Cu's and Ag's filled d levels too high, so such a compound's gap is typically 1 to 2 eV too narrow, and can close."], "structure": {"cell": {"a": 6.235, "c": 11.877}, "sites": [["Ag", "2b", 0, 0, 0], ["Mg", "2c", "1/3", "2/3", 0.25], ["Al", "2d", "2/3", "1/3", 0.25], ["Cl", "12i", 0.0191, 0.37, 0.6363]], "relaxed_in": "r²SCAN", "starting_structure": "a calculated one from the Alexandria database"}, "values": {"mean_charges_e": {"Ag": 0.68, "Mg": 1.74, "Al": 2.47, "Cl": -0.81}, "mean_basin_volumes_Å3": {"Ag": 20.0, "Mg": 5.5, "Al": 4.2, "Cl": 28.4}}, "ground_state": {"method": "r²SCAN", "program": "our DFT code", "energy_above_hull_meV_per_atom": 29, "magnetic_order": "none"}, "run_times": {"this_property": ["Our DFT code, r²SCAN single point with Bader charges (18 atoms, 144 k-points): 34 s on 4 vCPUs (Intel Xeon)."]}}